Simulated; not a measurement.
{"formula": "InMoO4", "space_group": "Cmmm", "property": "lattice thermal conductivity", "of": {"temperature_K": 300}, "method": {"name": "the phonons' Boltzmann equation with three-phonon, four-phonon and isotope scattering but none by spins, and wave-like tunnelling between branches, on forces from r²SCAN+U", "program": "The DFT code, phono3py 4.13 and FourPhonon 1.3, with our own scripts for the force constants", "known_error": "In our test of r²SCAN near 300 K on 44 crystals that are bonded in three dimensions, it lay typically 13% above single crystals' measured values and 50% above polycrystals', and one in ten was off by a factor of 2. None of those was a metal or a magnet, or held hydrogen."}, "notes": ["The crystal is taken as perfectly ordered, and any mixing of its elements on one kind of site, as in a solid solution, would usually lower the conductivity, and greatly if their masses differ widely.", "The conductivity is a mean over directions, for the perfect lattice as it is at 0 K, whether or not that survives to this temperature.", "The force constants were fitted to the forces in 156 randomly displaced supercells, with Born charges found by perturbation theory with PBEsol+U, on the crystal as relaxed in that, with a U of 4.38 eV on Mo.", "The forces are those of the ferromagnetic state that was calculated, at 0 K. Heat that the spins carry is left out, and so is their scattering of phonons. That scattering would lower the lattice's part, above all where the spins are disordered. In our test at 300 K, MnF₂, MnO and MnTe, and NiO and Fe₂O₃ with a U, came out at 0.7 to 1.4 times their measured conductivities, but Cr₂O₃ at 3.4 times.", "The strongest bonds set the cubic forces' share, which says little of a loosely held atom.", "The carriers' medians are weighted by the heat that each mode carries, and that of the free path needn't be the product of the other two. These medians follow whichever modes still carry the heat, so more scattering can raise them.", "The carriers' speed along a direction is only its part that way, and the figures that name no direction are of the mean.", "Branches are counted from the lowest at each wavevector.", "The phonons' mesh has 2,142 wavevectors, and a listed mode's share of the heat is that of all its equivalent wavevectors together. The modes nearest Γ also stand for the longer waves that the mesh misses, so their shares, and those of the lowest frequencies, depend on the mesh.", "Tunnelling between branches is in the conductivity, and is left out of the shares of the heat and of the medians.", "The grains' walls are taken to scatter every phonon. The values by axis within one grain have the bulk crystal's tunnelling.", "The heat capacity and the diffusivity too are the vibrations' alone.", "Wavevectors q are in the reciprocal axes of the conventional cell.", "The remaining notes are on the crystal's structure and ground state.", "The gap in r²SCAN+U may be too narrow, but a U on Mo or W can also open a gap in a crystal that is really a metal.", "r²SCAN+U can choose the wrong magnetic order, or give one to a crystal that really has none.", "A U can give moments to a compound with one d electron that really has none, as it does the metal SrVO₃, and VO₂, whose ions really pair."], "caution": "Some of these results are doubtful; see the notes after them.", "structure": {"cell": {"a": 6.645, "b": 6.781, "c": 3.209}, "sites": [["In", "2a", 0, 0, 0], ["Mo", "2c", 0.5, 0, 0.5], ["O", "4h", 0.2156, 0, 0.5], ["O", "4i", 0, 0.3165, 0]], "relaxed_in": "r²SCAN+U (U = 2.7 eV on Mo)", "starting_structure": "a calculated one from the Alexandria database"}, "values": {"conductivity_W_per_m_K": 17, "conductivity_by_axis_W_per_m_K": {"a": 14, "b": 9.4, "c": 28}, "isotopically_pure_conductivity_W_per_m_K": 17, "conductivity_in_100_nm_grains_W_per_m_K": 12, "conductivity_by_axis_within_one_100_nm_grain_W_per_m_K": {"a": 11, "b": 7.0, "c": 19}, "frequency_below_which_heat_is_carried_in_100_nm_grains_cm-1": {"50%": 130, "90%": 273}, "percent_of_heat_by_the_lowest_three_branches_in_100_nm_grains": 55, "lattice_thermal_diffusivity_mm2_per_s": 6.5, "isochoric_heat_capacity_MJ_per_m3_K": 2.61, "heat_carriers": {"median_free_path_nm": 20, "median_speed_km_per_s": 3.7, "median_lifetime_ps": 5.1, "percent_of_heat_capacity_that_carries_half_the_heat": 4.5}, "heat_carriers_along_the_best_direction": {"median_speed_km_per_s": 3.3, "median_lifetime_ps": 4.3, "percent_of_heat_capacity_that_carries_half_the_heat": 2.3}, "heat_carriers_along_the_worst_direction": {"median_speed_km_per_s": 2.7, "median_lifetime_ps": 6.5, "percent_of_heat_capacity_that_carries_half_the_heat": 1.2}, "frequency_below_which_heat_is_carried_cm-1": {"50%": 108, "90%": 244}, "percent_of_heat_by_frequency_cm-1": {"0 to 50": 14, "50 to 100": 31, "100 to 150": 24, "150 to 200": 14, "200 to 250": 9, "250 to 300": 4, "300 to 350": 2, "over 350": 4}, "percent_of_heat_by_branch": {"1": 23, "2": 21, "3": 19, "4": 14, "5": 7, "6": 4, "7 to 18": 12}, "modes_that_carry_the_most_heat": [{"branch": 1, "at": "q = (0, 0, 1/17)", "equivalent_wavevectors": 2, "frequency_cm-1": 20, "speed_km_per_s": 3.3, "lifetime_ps": 320, "percent_of_heat": 2.1}, {"branch": 1, "at": "q = (1/9, 0, 1/17)", "equivalent_wavevectors": 4, "frequency_cm-1": 23, "speed_km_per_s": 3.0, "lifetime_ps": 210, "percent_of_heat": 2.0}, {"branch": 2, "at": "q = (0, 0, 1/17)", "equivalent_wavevectors": 2, "frequency_cm-1": 27, "speed_km_per_s": 4.3, "lifetime_ps": 160, "percent_of_heat": 1.8}, {"branch": 3, "at": "q = (1/9, 1/7, 1/17)", "equivalent_wavevectors": 8, "frequency_cm-1": 75, "speed_km_per_s": 7.0, "lifetime_ps": 18, "percent_of_heat": 1.8}, {"branch": 3, "at": "q = (1/9, 0, 1/17)", "equivalent_wavevectors": 4, "frequency_cm-1": 67, "speed_km_per_s": 7.9, "lifetime_ps": 24, "percent_of_heat": 1.5}, {"branch": 1, "at": "q = (0, 1/7, 1/17)", "equivalent_wavevectors": 4, "frequency_cm-1": 31, "speed_km_per_s": 3.8, "lifetime_ps": 90, "percent_of_heat": 1.5}, {"branch": 3, "at": "q = (1/9, 1/7, 0)", "equivalent_wavevectors": 4, "frequency_cm-1": 56, "speed_km_per_s": 6.2, "lifetime_ps": 25, "percent_of_heat": 1.1}, {"branch": 3, "at": "q = (0, 1/7, 0)", "equivalent_wavevectors": 2, "frequency_cm-1": 51, "speed_km_per_s": 7.2, "lifetime_ps": 18, "percent_of_heat": 0.7}], "heat_capacity_weighted_anharmonic_linewidth_percent_of_frequency": 2.3, "cubic_forces_at_classical_thermal_displacements_percent_of_harmonic": 14, "four_phonon_percent_of_heat_carrying_phonons_scattering": 10, "tunnelling_percent_of_conductivity": 2}, "ground_state": {"method": "r²SCAN+U", "program": "dft", "energy_above_hull_meV_per_atom": 8, "magnetic_order": "ferromagnetic", "kind_of_order_is_decided_in_this_method": false}, "notes_on_the_results": {"notes": ["The conductivity would be 14% higher without four-phonon scattering, and 5% lower in the relaxation-time approximation.", "Our own correction for the longest sound waves, which phono3py's mesh samples poorly, gives 6% of the conductivity.", "Tunnelling isn't calculated again for the mean values without four-phonon scattering, with one isotope of each element and in grains, but is held at 0.41 W/(m K).", "By the fitted force constants, the lowest optical mode at Γ is 57 cm⁻¹, moving the atoms mostly along c, with 61% of its kinetic energy on Mo and 30% on In; and the lowest mode of the waves that double the cell, at q = (1/2, 1/2, 0), is 45 cm⁻¹, moving the atoms mostly along c, with 95% of its kinetic energy on Mo. But a separate calculation by frozen waves gave 29 cm⁻¹ for the lowest optical mode at Γ and 15 cm⁻¹ for the lowest mode of the waves that double the cell. So at least one of the two calculations is off there, and the conductivity may be too.", "In its harmonic spectrum, by frozen waves, a mode at Γ or on the zone's boundary is too soft, beside the calculation's noise, to be sure of its frequency or that it's real.", "The remaining notes are on the crystal's structure and ground state.", "The magnetic order is undecided, since the lowest states are too close to rank with confidence.", "The gap depends on the order: in r²SCAN+U and on the same k-points, another state, with opposed spins and no net moment, has a gap that is 0.22 eV wider.", "A U works against bonds between atoms of Mo or W, and favours moments in their place: in our tests with r²SCAN, it removed the pairs of MoO₂'s measured structure, and took the real La₂Mo₂O₇ from 9 to 67 meV per atom above the hull. Here such atoms have moments and lie near enough to bond, so those moments, the structure and any gap may be false, and the crystal may seem more stable than it is."]}, "run_times": {"this_property": ["Drawing of randomly displaced supercells: 1 s on 4 vCPUs (AMD EPYC).", "r²SCAN+U single point, 88 runs (spin-polarised): from 8 s (24 atoms, 24 k-points) to 39 s (30 atoms, 15 k-points) on 16 vCPUs, summing to 23 min.", "r²SCAN+U single point, 72 runs (spin-polarised): from 18 s (18 atoms, 24 k-points) to 33 s (24 atoms, 20 k-points) on 4 vCPUs (AMD EPYC), summing to 31 min.", "PBEsol+U single point, 5 runs (6 atoms, spin-polarised): from 4 s (128 k-points) to 10 s (512 k-points) on 4 vCPUs, summing to 31 s.", "PBEsol+U search for the lowest filling of the orbitals, 2 runs (6 atoms, 45 k-points, spin-polarised, light settings): 3 to 12 s each on 4 vCPUs (Intel Xeon).", "PBEsol+U relaxation (6 atoms, 128 k-points, spin-polarised, 6 steps): 10 s on 4 vCPUs (Intel Xeon).", "PBEsol+U single point with band energies, 3 runs (6 atoms, 512 k-points, spin-polarised): from 8 s (bands at 34 k-points) to 14 s (bands at 44 k-points) on 4 vCPUs, summing to 36 s.", "PBEsol+U DFPT permittivity and Born charges with their ground state (6 atoms, 192 k-points, 768-point k-mesh for the field's response in a reduced basis, 1,600-point k-mesh for the sum of the electric susceptibility, spin-polarised): 2.5 min on 4 vCPUs (AMD EPYC).", "phono3py and FourPhonon, phonon Boltzmann transport with three-phonon scattering and randomly sampled four-phonon processes, after a fit of force constants to given forces (6 atoms, 2,142 three-phonon q-points): 4.2 min on 16 vCPUs (Intel Xeon).", "Together these used 9.4 vCPU-hours."]}}